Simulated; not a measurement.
{"formula": "C8H19ClGaN", "space_group": "P-1", "property": "spin–orbit splittings at the band edges", "method": {"name": "r²SCAN with spin–orbit coupling", "program": "dft", "known_error": "In our tests on 11 semiconductors with no atom heavier than tellurium, r²SCAN's split-off energies were typically 5% under the measured ones (in Carrier and Wei, arXiv:cond-mat/0403409), while its gaps are usually too narrow, and its spin splittings have had only one test against measurement (Sakano et al., arXiv:1205.3005)."}, "notes": ["The bands, and so the gap, were made self-consistent with spin–orbit coupling, with no atom moved.", "The crystal has an inversion, which with time reversal keeps every level twofold, so no band's spins are split.", "The remaining notes are on the crystal's structure and ground state.", "In a crystal of molecules, the gap in r²SCAN+rVV10 was typically 35 to 45% narrower than by G₀W₀ in our tests."], "structure": {"cell": {"a": 7.412, "b": 8.759, "c": 8.881, "alpha": 85.07, "beta": 74.39, "gamma": 69.51}, "sites": [["N", "2i", 0.1579, 0.395, 0.3878], ["H", "2i", 0.0276, 0.6508, 0.7298], ["H", "2i", 0.0233, 0.8279, -0.0056], ["H", "2i", 0.1099, 0.0109, 0.6779], ["H", "2i", 0.1544, 0.6275, 0.0433], ["H", "2i", 0.1834, 0.7954, 0.1188], ["H", "2i", 0.1766, 0.4252, 0.8631], ["H", "2i", 0.1803, 0.0782, 0.3623], ["H", "2i", 0.1857, 0.0822, 0.1631], ["H", "2i", 0.1912, 0.3698, 0.146], ["H", "2i", 0.2564, -0.0141, 0.8119], ["H", "2i", 0.3063, 0.2227, 0.9078], ["H", "2i", 0.3389, 0.0468, 0.6181], ["H", "2i", 0.3756, 0.298, 0.7191], ["H", "2i", 0.3912, 0.0936, 0.2188], ["H", "2i", 0.3467, 0.6466, 0.751], ["H", "2i", 0.3792, 0.4162, 0.4813], ["H", "2i", 0.428, 0.2189, 0.4161], ["H", "2i", 0.4494, 0.5096, 0.202], ["H", "2i", 0.4851, 0.6937, 0.8618], ["Ga", "2i", 0.0114, 0.6375, 0.4015], ["C", "2i", 0.0754, 0.7517, 0.0896], ["C", "2i", 0.1012, 0.2387, 0.7698], ["C", "2i", 0.1323, 0.3171, 0.2563], ["C", "2i", 0.2067, 0.0611, 0.7153], ["C", "2i", 0.2289, 0.1327, 0.2504], ["C", "2i", 0.2474, 0.301, 0.8161], ["C", "2i", 0.3713, 0.3481, 0.3874], ["C", "2i", 0.4965, 0.6185, 0.7655], ["Cl", "2i", 0.22, 0.7462, 0.4509]], "relaxed_in": "r²SCAN+rVV10", "starting_structure": "a measured one from the Crystallography Open Database"}, "values": {"r²SCAN_gap_without_the_coupling_eV": 5.17, "r²SCAN_gap_with_the_coupling_eV": 5.17, "valence_top_at": "Γ", "conduction_bottom_at": "Γ", "valence_spin_splitting_meV": 0, "valence_spin_splitting_coefficient_α_eV_Å": 0, "conduction_spin_splitting_meV": 0, "conduction_spin_splitting_coefficient_α_eV_Å": 0}, "ground_state": {"method": "r²SCAN+rVV10", "program": "dft", "energy_above_hull_meV_per_atom": 75, "magnetic_order": "none"}, "notes_on_the_results": {"notes": ["Without the coupling, neither edge is a threefold level that lies clear of the other bands, so no split-off energy is given.", "The remaining notes are on the crystal's structure and ground state.", "Its volume ends 6% smaller than in the measured structure from which it began. The calculation leaves out thermal and zero-point expansion."]}, "run_times": {"this_property": ["r²SCAN single point, 2 runs (60 atoms): 19 s (3×3×3 k-mesh) and 26 s (80 k-points) on 16 vCPUs (Intel Xeon).", "r²SCAN single point with band energies, 2 runs (60 atoms, 3×3×3 k-mesh): 19 s (bands at 30 k-points) and 54 s (bands at 106 k-points) on 16 vCPUs (Intel Xeon).", "r²SCAN+SOC single point with band energies (60 atoms, 3×3×3 k-mesh, with a search for the band edges over many further k-points): 39 s on 16 vCPUs (Intel Xeon).", "Together these used 42 vCPU-minutes."]}}